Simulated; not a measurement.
{"formula": "CaMo2O(PO4)2", "space_group": "Pnma", "property": "altermagnetism and spin splitting", "method": {"name": "r²SCAN+U (U = 2.7 eV on Mo)", "program": "dft", "known_error": "Its classing of a given order agreed with a second analysis for all 137 antiferromagnets in our tests, and r²SCAN overstated the largest splitting by 40% in the one metal that we set against photoemission (Yang et al., arXiv:2405.12575)."}, "notes": ["These values belong to the calculated collinear order, which may well not be the real one, and another order would have others.", "The remaining notes are on the crystal's structure and ground state.", "The gap in r²SCAN+U may be too narrow, but a U on Mo or W can also open a gap in a crystal that is really a metal.", "r²SCAN+U can choose the wrong magnetic order, or give one to a crystal that really has none."], "caution": "Some of these results are doubtful; see the notes after them.", "values": {"is_altermagnet": true, "largest_spin_moment_within_a_sphere_μB": 1.72, "wave_type": "d", "mean_splitting_in_the_top_1_eV_of_filled_states_eV": 0.004, "mean_splitting_in_the_bottom_1_eV_of_empty_states_eV": 0.004, "largest_splitting_in_those_filled_states_eV": 0.05, "is_clearly_below_other_sorts_of_order": false, "best_other_order_less_best_altermagnet_meV_per_magnetic_atom": 0.3}, "structure": {"cell": {"a": 14.896, "b": 6.663, "c": 7.229}, "sites": [["Ca", "4c", 0.2186, 0.25, 0.0979], ["Mo", "4a", 0, 0, 0], ["Mo", "4c", 0.1229, 0.25, 0.6357], ["P", "4c", 0.3089, 0.25, 0.5977], ["P", "4c", 0.4262, 0.25, 0.1249], ["O", "4c", 0.0634, 0.25, 0.8862], ["O", "4c", 0.2396, 0.25, 0.4371], ["O", "4c", 0.2496, 0.25, 0.7738], ["O", "4c", 0.4799, 0.25, 0.312], ["O", "4c", 0.4914, 0.25, 0.9668], ["O", "8d", 0.1339, 0.5582, 0.0961], ["O", "8d", 0.1375, 0.5685, 0.6238]], "relaxed_in": "r²SCAN+U (U = 2.7 eV on Mo)", "starting_structure": "a calculated one from the Alexandria database"}, "ground_state": {"method": "r²SCAN+U", "program": "dft", "energy_above_hull_meV_per_atom": 0, "magnetic_order": "antiferromagnetic"}, "notes_on_the_results": {"notes": ["In the calculated order, spins are parallel out to 3.33 Å, and opposed in all of the Mo1–Mo2 pairs at 3.61 Å and in all at 5.22 Å. An element's sites are numbered as they come in the structure. The real crystal's pattern can be another.", "It is an altermagnet, of d-wave type. No translation or inversion takes one spin's atoms to the other's, but a twofold screw rotation does. So the two spins' bands are split, with a sign that changes across two surfaces through Γ. Of the orders that were searched, the best that isn't an altermagnet lies within 0.5 meV per Mo of it, which is too close to rank. That compares the best order of each sort on the structure and k-points of the search's rougher runs, and so leaves out what each gains by relaxing. An order that alternates from cell to cell is no altermagnet. For each of the 7 distinct ways to double the cell, the one that is most like this order was also run, with no atom moved from this order's own relaxed structure. The lowest of those, which alternates across the (100) planes, lies within 0.5 meV per Mo of it, which is too close to rank. The energy that is given for the best other order counts the lowest of the doubled cells too.", "The splittings leave out spin–orbit coupling, and are between each band and the same band of the other spin at its k-point. A mean splitting is over a mesh of 251 k-points that is skewed to keep off the planes where symmetry allows no splitting. The largest splitting found in the top 1 eV of the filled states is 0.050 eV, between −0.78 and −0.73 eV from the valence top, at a point near k = (0.26, 0.31, 0.17). Bands are paired in order of energy, which understates a splitting where they cross. Here k is in the reciprocal axes of the conventional cell.", "The remaining notes are on the crystal's structure and ground state.", "In rougher runs, whose k-points may differ, another magnetic order lies only 2.3 meV per Mo above the one that is given, and has a gap in r²SCAN+U that is about 0.4 eV wider.", "A U works against bonds between atoms of Mo or W, and favours moments in their place. In this crystal, atoms of Mo or W have moments, and their polyhedra share edges or faces. Not all such neighbours really bond. But if these do, their moments, their couplings and the gap may be false, and a form with shorter bonds may be more stable. An oxide may also seem much more stable than it is: of 36 with such moments, the U lowered the energy above the hull in 28, and by over 100 meV per atom in 11."]}, "run_times": {"this_property": ["r²SCAN+U single point with band energies (56 atoms, 60 k-points, bands at 125 k-points, spin-polarised): 5.1 min on 16 vCPUs (Intel Xeon).", "r²SCAN+U single point, 8 runs (spin-polarised): from 48 s (56 atoms, 32 k-points) to 5.3 min (112 atoms, 16 k-points) on 16 vCPUs (Intel Xeon), summing to 24 min.", "Together these used 7.8 vCPU-hours."]}}